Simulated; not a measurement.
{"formula": "Ba2FeS3", "space_group": "Pnma", "property": "magnetic ground state among collinear orders", "method": {"name": "r²SCAN+rVV10", "program": "dft", "known_error": "On insulators without a U in our tests, it told rightly whether a magnet has a net moment or is an antiferromagnet in 124 of 135, missed measured ordered moments by 0.4 μB on average, and gave an order to 9 of 22 that really have none. Its competing phases and elements may have used any of our builds. Put on one zero, their energies agreed within 0.13 meV per atom in nine of ten, but about one magnetic run in fifty ended in another state."}, "notes": ["The moments are spins alone, and a site's is that within a sphere whose radius is about 0.4 of its atom's shortest bond.", "A label such as S1 counts that element's sites, in the structure's order.", "r²SCAN's large moments can open a gap in a chalcogenide or pnictide of Fe, Co or Ni that is really a metal, as FeSe is, though a real gap may also be over twice as wide.", "r²SCAN puts the magnetic metals Cr, Fe and Co too low in energy beside many of their compounds, so this crystal's energy above the hull may be too high."], "caution": "Some of these results are doubtful; see the notes after them.", "values": {"magnetic_order": "antiferromagnetic", "kind_of_order_is_decided_in_this_method": true, "net_moment_μB_per_formula_unit": 0.0, "site_moments_μB": {"Fe": [3.24, -3.24], "S1": [0.06, -0.06], "S2": [0.07, -0.07]}, "list_of_orders": [{"order": "the ground state's order (spins opposed in all of the Fe–Fe pairs at 4.30 Å, half at 5.53 Å and none at 5.85 Å)", "energy_meV_per_magnetic_atom": -24}, {"order": "spins opposed in all of the Fe–Fe pairs at 4.30 Å, half at 5.53 Å and half at 5.85 Å", "energy_meV_per_magnetic_atom": -22}, {"order": "spins opposed in all of the Fe–Fe pairs at 4.30 Å, half at 5.53 Å and all at 5.85 Å", "energy_meV_per_magnetic_atom": -22}, {"order": "spins opposed in none of the Fe–Fe pairs at 4.30 Å, all at 5.53 Å and none at 5.85 Å", "energy_meV_per_magnetic_atom": -5.7}, {"order": "parallel spins", "energy_meV_per_magnetic_atom": 0}]}, "structure": {"cell": {"a": 8.638, "b": 4.284, "c": 17.022}, "sites": [["Ba", "4c", 0.0891, 0.25, 0.2093], ["Ba", "4c", 0.2505, 0.25, 0.9527], ["Fe", "4c", 0.1276, 0.25, 0.6338], ["S", "4c", 0.1726, 0.25, 0.7698], ["S", "4c", 0.3648, 0.25, 0.5688], ["S", "4c", 0.4868, 0.25, 0.1054]], "relaxed_in": "r²SCAN+rVV10", "starting_structure": "a calculated one from the Open Quantum Materials Database"}, "ground_state": {"method": "r²SCAN+rVV10", "program": "dft", "energy_above_hull_meV_per_atom": 21}, "notes_on_the_results": {"notes": ["By their coarse meshes of k-points, the list's energies can be several meV off.", "Another structure of this formula, one from the Materials Project in space group Pnma too but with its atoms arranged differently, lies 10 meV per atom below the crystal.", "Spins are opposed in all of the Fe–Fe pairs at 4.28 Å and in half at 5.49 Å. The spins form (010) layers 2.1 Å apart, two up and two down.", "This is the lowest state found from 11 collinear starts. The list's distances and energies, per Fe, are from rougher runs with fewer k-points, on the structure relaxed from parallel spins. With the two compared states relaxed and with the full k-points, this state lies 27 meV per Fe below parallel spins. The list leaves out further states, from −4.9 up."]}}